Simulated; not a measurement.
{"formula": "CoO", "space_group": "R-3m", "property": "the thermal expansion, the Grüneisen parameter, and the volume and bulk modulus when warm", "method": {"name": "quasi-harmonic phonons, starting from the crystal as relaxed in r²SCAN+U (U = 2.3 eV on Co)", "program": "The DFT code; the learned potential PET-OMat", "settings": {"functional": "r2SCAN+U", "axes": false}, "run_in": "r²SCAN+U", "by_quantity": ["bulk modulus: r²SCAN+U, Reuss's bound at 300 K", "Grüneisen parameter, linear thermal expansion: r²SCAN+U, quasi-harmonic to first order, at 300 K", "heat capacity: r²SCAN+U, quasi-harmonic to first order, at constant pressure, with the electrons' part, if any, at 300 K", "mean linear thermal expansion: r²SCAN+U, quasi-harmonic to first order"], "in_general": "Phonons at a few wavevectors are calculated with the crystal pulled and pushed, after relaxing it in the chosen functional. Grüneisen's relation gives the expansion, at the volume of 0 K. Further anharmonicity and magnetic disorder are left out. For 50 simple crystals at 300 K, PBEsol and r²SCAN were typically 5–10% off measurement, and one time in ten a quarter off (Adachi, 2009; Corruccini and Gniewek, 1961; others). The DFT code gives the forces and stresses. Our own scripts take the compliance and the phonons by finite differences, and sum over the modes. Learned potentials, on structures that they relaxed, usually guide the choice of wavevectors and swelling.", "caveats": ["Learned potentials only chose its wavevectors and screened its stability.", "Here the full approximation takes each frequency as a straight line in the strain. In our test on seven cubic crystals, a fifth to a third of its rise over the first-order value came from that simplification.", "This first-order formula was chosen here over the full quasi-harmonic one because it matched measured expansions better, and this crystal may have been among those compared."]}, "values": {"mean_linear_thermal_expansion_at_300_K_by_r²SCAN+U_in_10⁻⁶/K": 10.5, "mean_linear_thermal_expansion_from_300_to_1000_K_by_r²SCAN+U_in_10⁻⁶/K": 11.9, "mean_Grüneisen_parameter_at_300_K_by_r²SCAN+U": 1.66, "thermal_pressure_coefficient_at_300_K_by_r²SCAN+U_in_MPa/K": 5.89, "Reuss_bulk_modulus_at_300_K_by_r²SCAN+U_in_GPa": "184.3 (and 193.5 at 0 K without vibrations)", "heat_capacity_at_constant_pressure_at_300_K_by_r²SCAN+U_in_J/(K·mol_of_atoms)": 21.2, "volume_at_300_K_with_vibrations_by_r²SCAN+U_in_Å³_per_atom": "9.8 (and 9.67 without them)", "mean_linear_thermal_expansion_at_300_K_in_the_full_quasi-harmonic_approximation_by_r²SCAN+U_in_10⁻⁶/K": 11.0, "share_of_the_positive_part_of_the_expansion_at_300_K_that_modes_with_a_negative_Grüneisen_parameter_cancel_by_r²SCAN+U_in_%": 0}, "structure": {"cell": {"a": 3.025, "c": 7.321}, "sites": [["Co", "3a", 0, 0, 0], ["O", "3b", 0, 0, 0.5]], "relaxed_in": "r²SCAN+U (U = 2.3 eV on Co)", "starting_structure": "a measured one from the Crystallography Open Database"}, "notes_on_the_results": {"notes": ["Thermal expansion, quasi-harmonic to first order, in the DFT code with r²SCAN+U. The phonons are frozen waves at 10 special wavevectors, in supercells of up to 16 atoms, with the crystal pulled and pushed by up to 0.8%. As a check, a set that samples the zone more coarsely (6 special wavevectors, in supercells of up to 12 atoms) gives a mean coefficient of 10.5 × 10⁻⁶/K and a mean Grüneisen parameter of 1.66. Both sets were chosen by the learned potential PET-OMat, which gives 13.2 × 10⁻⁶/K for the mean coefficient, on a structure that the potential relaxed and DFT didn't.", "At 300 K the mean linear coefficient is 10.5 × 10⁻⁶/K. The mean coefficient is 4.0 at 100 K, 8.5 at 200 K, 11.3 at 400 K, 11.7 at 500 K, 12.1 at 700 K, 12.4 at 1000 K and 12.4 at 1300 K, and averages 11.9 from 300 to 1000 K. The modes and the stiffness are kept as at 0 K, so a real crystal's coefficient usually rises further when hot.", "At 300 K the coefficient is the mean Grüneisen parameter, 1.66, times the heat capacity, 3.56 J/(K cm³), over three times the bulk modulus, 187.9 GPa by Reuss's bound, all at the volume that zero-point motion gives at 0 K. The first two multiply to the thermal pressure coefficient, by which the pressure rises at fixed volume: 5.89 MPa/K. The full quasi-harmonic approximation, which lets the crystal soften as it swells, gives 11.0 × 10⁻⁶/K, and in insulators tends to overshoot. Here the full approximation takes each frequency as a straight line in the strain. In our test on seven cubic crystals, a fifth to a third of its rise over the first-order value came from that simplification.", "The lower half of the modes, at 190 cm⁻¹ on average and with 90% of their kinetic energy on Co, have a Grüneisen parameter of 1.34, and add 4.7 × 10⁻⁶/K to the mean coefficient. For the upper half (395 cm⁻¹, 90% on O) those are 2.05 and 5.8. In the coarser set of wavevectors the parameters differ from these by up to 0.02, and the frequencies by up to 1%. No mode at these wavevectors has a negative Grüneisen parameter.", "Zero-point motion changes the static crystal's volume by +0.81%, and warming to 300 K by a further +0.53%, which makes 9.80 Å³ per atom. That takes the bulk modulus from the static crystal's 193.5 GPa to 184.3. The heat capacity at 300 K is 20.9 J/(K·mol of atoms) at constant volume, and 21.2 at constant pressure.", "The calculated modes' frequencies follow, in cm⁻¹ at the volume of 0 K, with each one's Grüneisen parameter under an even pressure in brackets. At q = (0, 1/4, 1/8), which stands for 9.4% of the zone: 104 (0.38), 110 (1.47), 193 (1.86), 304 (2.93), 352 (2.52), 531 (1.12). At q = (1/4, 1/4, 3/8), which stands for 18.8% of the zone: 156 (1.56), 183 (1.32), 262 (1.20), 296 (2.74), 368 (2.23), 496 (1.26). At q = (1/2, 0, 1/8), which stands for 9.4% of the zone: 168 (2.18), 175 (1.70), 288 (2.79), 297 (1.75), 301 (1.85), 514 (1.25). At q = (1/4, 1/4, 9/8), which stands for 18.8% of the zone: 172 (1.00), 210 (1.25), 240 (0.99), 356 (2.21), 404 (1.95), 455 (1.58). At q = (0, 1/2, 5/8), which stands for 9.4% of the zone: 168 (0.77), 172 (0.64), 238 (1.02), 386 (2.21), 392 (2.19), 456 (1.60). At q = (1/4, 0, 5/8), which stands for 9.4% of the zone: 134 (0.66), 144 (2.95), 244 (1.30), 298 (2.65), 340 (2.59), 525 (1.16). At q = (0, 1/4, 7/8), which stands for 9.4% of the zone: 152 (0.73), 154 (0.50), 247 (1.92), 365 (2.30), 370 (2.37), 479 (1.25). At q = (0, 0, 3/8), which stands for 3.1% of the zone: 2 × 61 (2.09), 113 (1.18), 2 × 355 (2.52), 547 (1.14). At q = (1/4, 0, 11/8), which stands for 9.4% of the zone: 189 (1.74), 207 (0.91), 257 (1.26), 317 (2.51), 389 (2.03), 484 (1.39). At q = (0, 0, 9/8), which stands for 3.1% of the zone: 2 × 167 (2.10), 277 (1.06), 2 × 299 (2.73), 533 (1.20). Here q is in the reciprocal axes of the conventional cell.", "In DFT the crystal is stable at the wavevectors that were calculated, near the volume that zero-point motion gives it, and hasn't been tested elsewhere. It is stable throughout the zone in the learned potential PET-OMat, on a structure that the potential relaxed and DFT didn't. Left out are defects, melting and other changes of phase, and any anharmonicity beyond the modes' shift with strain. The spins keep their order at 0 K, so what its loss does to the volume, which makes Invar and other magnets shrink, is left out too."]}, "run_times": {"this_calculation": ["The learned potential PET-OMat, relaxation, and quasi-harmonic phonons in supercells (2-atom unit cell): 19 s on 4 vCPUs (AMD EPYC).", "r²SCAN+U single point, 10 runs (4 atoms, spin-polarised): from 8 s (500 k-points) to 2.3 min (420 k-points) on 4 vCPUs (Intel Xeon), summing to 6.9 min.", "r²SCAN+U single point, 58 runs (spin-polarised): from 45 s (12 atoms, 150 k-points) to 4.6 min (16 atoms, 108 k-points) on 16 vCPUs, summing to 1.9 h.", "Together these used 31 vCPU-hours."]}}